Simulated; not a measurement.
{"formula": "GdCr2Al20", "space_group": "Fd-3m", "property": "magnetic ground state among collinear orders", "method": {"name": "r²SCAN", "program": "dft", "known_error": "On metals of V to Ni other than oxides and halides in our tests, it told rightly whether a magnet has a net moment or is an antiferromagnet in 82 of 96, made strong magnets' net moments 14% too large on average, and gave moments to 13 of 22 that have no magnetic order. Its competing phases and elements may have used one too. Put on one zero, their energies agreed within 0.13 meV per atom in nine of ten, but about one magnetic run in fifty ended in another state."}, "notes": ["The moments are spins alone, and a site's is that within a sphere whose radius is about 0.4 of its atom's shortest bond.", "A label such as Al2 counts that element's sites, in the structure's order.", "The polarisation is averaged over about 0.1 eV.", "Moments that are too large can reverse the polarisation's sign, as they do in iron.", "r²SCAN puts the magnetic metals Cr, Fe and Co too low in energy beside many of their compounds, so one that has been made can seem unstable, most of all where that element is among its competing phases.", "In our tests r²SCAN made most magnetic metals' net moments too large, a few by over half. A weak moment can be several times too large, and even a large one may not be real."], "caution": "Some of these results are doubtful; see the notes after them.", "values": {"magnetic_order": "ferromagnetic", "kind_of_order_is_decided_in_this_method": true, "net_moment_μB_per_formula_unit": 10.17, "magnetisation_T": 0.32, "site_moments_μB": {"Gd": 7.09, "Cr": 1.74, "Al2": -0.03, "Al3": -0.03}, "spin_polarisation_at_fermi_level_percent": 3, "list_of_orders": [{"order": "parallel spins", "energy_meV_per_magnetic_atom": 0}, {"order": "spins opposed in none of the Cr–Cr pairs at 5.08 Å, all of the Gd–Gd pairs at 6.22 Å and half of the Cr–Gd pairs at 5.95 Å", "energy_meV_per_magnetic_atom": 14.1}, {"order": "Cr opposed to Gd (spins opposed in none of the Cr–Cr pairs at 5.08 Å, none of the Gd–Gd pairs at 6.22 Å and all of the Cr–Gd pairs at 5.95 Å)", "energy_meV_per_magnetic_atom": 29}]}, "structure": {"origin_choice": 2, "cell": {"a": 14.355}, "sites": [["Gd", "8a", 0.125, 0.125, 0.125], ["Cr", "16d", 0.5, 0.5, 0.5], ["Al", "16c", 0, 0, 0], ["Al", "48f", 0.4885, 0.125, 0.125], ["Al", "96g", 0.0584, 0.0584, 0.3264]], "relaxed_in": "r²SCAN", "starting_structure": "a measured one from the Crystallography Open Database"}, "ground_state": {"method": "r²SCAN", "program": "dft", "energy_above_hull_meV_per_atom": 3}, "notes_on_the_results": {"notes": ["By their coarse meshes of k-points, the list's energies can be several meV off.", "This is the lowest state found from 11 collinear starts. The list's distances and energies, per Gd or Cr atom, are from rougher runs with fewer k-points, on the structure relaxed from parallel spins. With the full k-points, and relaxed only where that promised a gain, the best other state lies 15.2 meV per Gd or Cr atom higher. The list leaves out further states, from +66 up."]}}